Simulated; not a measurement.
{"material": "amorphous SiO₂/largely crystalline HfO₂ with an oxide layer of 75% Mg and 25% B", "family": "dipole layers between amorphous silica and largely crystalline hafnia", "design": {"dopant": "Mg", "codopant": "B", "share": 25}, "added_cations_1e14_per_cm2": {"B": 1.81, "Mg": 5.44}, "method": "Learned potentials made this structure. NEP89 quenched the two films, and PET-MAD relaxed them, and then, with every mass set to 25 u, melted the middle of the stack at 5000 K, held it at 3200 K for 4.5 ps, cooled it to 1400 K in 9 ps and then to 100 K, and relaxed it. r²SCAN at 500 eV (PAW, Γ point, dipole correction) then relaxed it for up to 12 steps, towards 0.12 eV/Å. Atoms tagged 0 stayed where the potentials put them, and those tagged 2 moved as one body. The undoped stacks' and crystalline oxides' values were calculated beforehand in the DFT code, with the same PAW files. A threshold shift is the vacuum step of a blank, which is the same stack with a layer of HfO₂, less this stack's.", "check_against_measurements": "This method missed its check: for six elements, differences between mean shifts were 0.32 V off, where 0.25 was allowed and predicting no change gives 0.44. That supports a large change's direction, and not its size. The other quantities are unchecked.", "limits": "There is no silicon channel, gate metal or fixed charge, and the layer was put at the interface by hand. The potentials have no explicit long-range electrostatics. PET-MAD's energies favour large dipoles more than r²SCAN's do, so it probably exaggerates differences between layers. The slab's free faces can set its gap. The melt's height is fixed by an assumed volume for each oxide, which the added thickness mostly repeats.", "note": "This is one small glass. Its step scatters from glass to glass by 0.6 to 1.2 V, depending on the layer, so only the mean of many is a prediction. A state's shares are as the DFT code divides it among the atoms, and another division would give other shares.", "zero_of_the_shifts": "The blank only adds HfO₂ to HfO₂, which should shift nothing, yet its vacuum step lies 0.26 ± 0.05 V from that of the stack with no layer, for an unknown cause. So the zero of these shifts is unsure by about that much, and those from the blank were mostly more negative than the measured ones. This layer's mean shift is negative from the blank and positive from the stack with no layer, so the calculation doesn't show which way it moves a threshold.", "threshold_shift_of_all_cells_V": {"mean": -0.248, "standard_error": 0.075, "cells": 127, "mean_from_the_stack_with_no_layer": 0.017}, "r2SCAN": {"vacuum_step_hafnia_less_silica_eV": -1.108, "slab_gap_eV": 3.851, "highest_filled_state_shares": {"O": 0.95, "Si": 0.02, "Hf": 0.01, "Mg": 0.0, "B": 0.01}, "lowest_empty_state_shares": {"O": 0.4, "Si": 0.0, "Hf": 0.6, "Mg": 0.0, "B": 0.0}, "threshold_shift_V": 0.092, "largest_force_left_eV_per_angstrom": 0.108, "dopants": {"B": {"effective_coordination_number": 2.86, "oxygen_bond_angstrom": 1.373, "share_of_its_oxygens_on_Si": 0.17, "share_of_its_oxygens_on_Hf": 0.67}, "Mg": {"effective_coordination_number": 4.15, "oxygen_bond_angstrom": 2.023, "share_of_its_oxygens_on_Si": 0.4, "share_of_its_oxygens_on_Hf": 0.6}}, "Si_O_Si_bridges": 44, "oxygens_on_one_Si": 8, "O_O_bonds": 0}, "structure_from_the_learned_potentials": {"cell_angstrom": [10.5, 10.5, 28.0], "elements": "O Si O O O Si Si Si Si O O Si O O O O Si O O O O O O Si O Si O O O O O Si O O O O Si O O Si O O Si O Si Si O O O Si Si Si Si O Si Si O Si O O O Si Si O O O O O O O O O O Hf O O O Hf Hf Hf O O O Hf O O O O Hf Hf Hf Hf O Hf Hf O O O O O Hf Hf O O O Hf Hf Hf O O O O O O O Hf O O O O O O O Hf O O Hf Hf Hf O O Hf O O O O Hf O O O O O O Hf O O Mg B O O Mg O Mg O O Mg Mg Mg O O B", "tags": "10011101111111000001100011010111011110101011100001010001110100000111000122221112212121111111212211222121222122221112111221121212211122112211221211111111111111111", "positions_angstrom": [[4.881, 9.227, 12.057], [4.524, 10.298, 5.744], [1.972, 4.996, 6.29], [3.359, 0.087, 9.678], [1.431, 4.889, 10.307], [4.176, 1.64, 13.435], [3.104, 3.962, 6.86], [7.072, 6.256, 11.833], [5.322, 8.259, 10.859], [0.916, 8.756, 10.003], [7.301, 5.417, 10.467], [0.982, 9.418, 11.484], [9.897, 9.712, 12.004], [9.638, 4.028, 11.319], [4.598, 0.019, 7.382], [3.506, 0.895, 5.081], [0.924, 6.164, 6.755], [7.426, 4.479, 6.137], [9.435, 8.549, 8.454], [0.379, 5.655, 12.724], [6.808, 7.731, 11.233], [1.912, 10.171, 6.685], [0.801, 6.593, 8.324], [9.848, 1.529, 6.088], [7.109, 0.734, 17.211], [8.41, 2.993, 11.65], [3.828, 8.836, 5.52], [9.079, 1.521, 11.914], [4.62, 3.964, 6.193], [2.693, 1.621, 14.211], [3.904, 4.466, 10.923], [0.005, 7.629, 9.281], [3.237, 8.404, 8.038], [5.184, 0.438, 13.876], [4.822, 2.987, 14.06], [3.144, 6.047, 13.003], [2.82, 1.179, 10.722], [7.57, 10.186, 7.337], [7.785, 3.477, 13.033], [2.565, 8.672, 6.564], [8.058, 6.197, 13.07], [9.697, 3.078, 6.495], [6.0, 9.688, 13.174], [4.297, 7.013, 10.76], [4.157, 5.791, 11.827], [2.15, 1.126, 5.964], [9.974, 0.565, 7.401], [9.91, 5.659, 6.371], [6.497, 2.114, 6.724], [2.778, 4.115, 9.825], [7.138, 0.727, 6.154], [8.602, 0.034, 11.374], [8.919, 4.444, 6.843], [8.658, 4.427, 8.461], [4.135, 9.626, 8.667], [7.337, 4.243, 9.388], [5.4, 9.001, 9.432], [0.124, 5.309, 11.146], [6.092, 4.233, 8.339], [1.523, 0.469, 11.411], [2.488, 2.455, 6.86], [8.942, 10.105, 8.219], [6.124, 3.7, 6.796], [1.508, 7.546, 6.081], [8.492, 1.073, 5.309], [7.482, 2.895, 10.311], [8.603, 0.062, 9.763], [9.937, 6.616, 10.439], [3.309, 4.565, 8.325], [6.03, 0.002, 5.208], [0.724, 1.404, 5.231], [3.907, 1.583, 11.843], [3.654, 2.861, 21.101], [5.404, 3.978, 21.383], [0.158, 5.388, 20.901], [5.398, 5.348, 22.852], [1.895, 8.873, 19.366], [7.288, 2.116, 18.782], [6.961, 7.57, 18.933], [7.157, 1.395, 22.492], [7.155, 0.138, 20.91], [5.414, 1.203, 19.142], [1.903, 0.098, 22.864], [1.677, 4.939, 17.079], [7.152, 8.112, 21.093], [6.856, 8.793, 17.395], [8.852, 8.485, 19.147], [7.546, 5.938, 17.985], [0.295, 7.66, 18.763], [3.701, 2.503, 18.755], [8.937, 4.618, 17.251], [0.241, 2.309, 18.932], [3.643, 5.388, 20.901], [5.731, 4.917, 17.436], [8.908, 3.976, 21.386], [8.901, 5.351, 22.853], [1.938, 3.687, 19.261], [5.158, 6.539, 18.507], [8.91, 0.099, 22.862], [5.405, 0.099, 22.866], [5.402, 9.229, 21.393], [3.611, 7.769, 18.885], [3.652, 0.137, 20.909], [4.117, 1.406, 17.02], [0.157, 2.861, 21.103], [3.648, 6.64, 22.486], [1.905, 3.979, 21.389], [8.675, 9.827, 17.202], [0.156, 0.139, 20.905], [0.151, 8.113, 21.096], [5.408, 2.541, 22.912], [1.897, 7.792, 22.916], [8.89, 3.492, 19.293], [5.373, 8.966, 19.358], [2.176, 6.523, 18.368], [3.656, 1.392, 22.492], [10.352, 5.976, 17.799], [8.765, 8.158, 15.868], [7.17, 3.412, 17.255], [1.907, 2.541, 22.919], [5.403, 7.789, 22.914], [2.009, 3.527, 15.423], [8.882, 5.084, 15.422], [7.15, 6.642, 22.482], [2.451, 2.525, 9.897], [7.147, 5.387, 20.897], [5.326, 10.347, 17.667], [8.903, 9.229, 21.389], [0.157, 1.39, 22.493], [5.451, 3.689, 19.237], [3.654, 9.11, 17.4], [1.514, 6.945, 13.788], [7.159, 2.862, 21.098], [8.898, 7.791, 22.913], [6.044, 5.466, 15.565], [0.153, 3.435, 17.281], [1.901, 9.229, 21.389], [3.65, 8.112, 21.102], [6.474, 8.586, 14.181], [5.669, 5.595, 12.469], [1.901, 5.349, 22.863], [8.906, 2.542, 22.919], [9.203, 1.005, 18.491], [0.151, 6.643, 22.486], [1.743, 6.214, 15.607], [0.411, 2.487, 13.968], [3.786, 2.83, 15.729], [1.625, 2.599, 14.513], [0.115, 8.287, 14.363], [9.507, 10.258, 15.237], [1.937, 10.054, 17.717], [3.754, 4.092, 17.288], [10.108, 0.8, 13.643], [1.912, 1.27, 18.543], [1.815, 8.494, 12.45], [9.332, 4.691, 13.647], [7.4, 6.996, 14.928], [6.232, 4.308, 13.972], [0.215, 9.135, 17.456], [7.26, 10.272, 12.205], [9.667, 8.841, 15.098]]}, "structure_after_r2SCAN": {"cell_angstrom": [10.5, 10.5, 28.0], "elements": "O Si O O O Si Si Si Si O O Si O O O O Si O O O O O O Si O Si O O O O O Si O O O O Si O O Si O O Si O Si Si O O O Si Si Si Si O Si Si O Si O O O Si Si O O O O O O O O O O Hf O O O Hf Hf Hf O O O Hf O O O O Hf Hf Hf Hf O Hf Hf O O O O O Hf Hf O O O Hf Hf Hf O O O O O O O Hf O O O O O O O Hf O O Hf Hf Hf O O Hf O O O O Hf O O O O O O Hf O O Mg B O O Mg O Mg O O Mg Mg Mg O O B", "tags": "10011101111111000001100011010111011110101011100001010001110100000111000122221112212121111111212211222121222122221112111221121212211122112211221211111111111111111", "positions_angstrom": [[5.072, 9.367, 12.063], [4.524, 10.298, 5.744], [1.972, 4.996, 6.29], [3.355, 0.11, 9.678], [1.588, 5.024, 10.339], [4.388, 1.838, 13.386], [3.104, 3.962, 6.86], [7.278, 6.416, 11.706], [5.482, 8.394, 10.856], [0.984, 8.943, 9.813], [7.38, 5.632, 10.292], [1.086, 9.472, 11.346], [10.02, 9.747, 11.868], [9.799, 4.179, 11.25], [4.598, 0.019, 7.382], [3.506, 0.895, 5.081], [0.924, 6.164, 6.755], [7.426, 4.479, 6.137], [9.435, 8.549, 8.454], [0.601, 5.801, 12.727], [6.997, 7.919, 11.181], [1.912, 10.171, 6.685], [0.801, 6.593, 8.324], [9.848, 1.529, 6.088], [7.607, 1.354, 16.952], [8.622, 3.121, 11.645], [3.828, 8.836, 5.52], [9.363, 1.652, 11.771], [4.62, 3.964, 6.193], [2.874, 1.967, 14.107], [4.074, 4.552, 10.871], [0.078, 7.713, 9.247], [3.237, 8.404, 8.038], [5.341, 0.606, 13.886], [5.119, 3.211, 13.83], [3.388, 6.134, 12.962], [2.936, 1.237, 10.746], [7.57, 10.186, 7.337], [8.135, 3.531, 13.106], [2.565, 8.672, 6.564], [8.301, 6.272, 12.898], [9.697, 3.078, 6.495], [6.199, 9.878, 13.156], [4.484, 7.129, 10.738], [4.374, 5.876, 11.765], [2.15, 1.126, 5.964], [9.974, 0.565, 7.401], [9.91, 5.659, 6.371], [6.497, 2.114, 6.724], [2.878, 4.181, 9.856], [7.138, 0.727, 6.154], [8.757, 0.162, 11.342], [8.919, 4.444, 6.843], [8.658, 4.427, 8.461], [4.135, 9.626, 8.667], [7.344, 4.324, 9.388], [5.452, 9.103, 9.411], [0.284, 5.465, 11.168], [6.092, 4.233, 8.339], [1.629, 0.554, 11.514], [2.488, 2.455, 6.86], [8.942, 10.105, 8.219], [6.124, 3.7, 6.796], [1.508, 7.546, 6.081], [8.492, 1.073, 5.309], [7.529, 3.069, 10.431], [8.64, 0.144, 9.732], [10.094, 6.782, 10.496], [3.309, 4.565, 8.325], [6.03, 0.002, 5.208], [0.724, 1.404, 5.231], [4.085, 1.623, 11.804], [4.129, 3.565, 20.871], [5.879, 4.682, 21.153], [0.632, 6.092, 20.671], [5.872, 6.053, 22.622], [2.37, 9.565, 19.132], [7.81, 2.681, 18.579], [7.416, 8.227, 18.698], [7.632, 2.099, 22.262], [7.63, 0.842, 20.68], [5.91, 1.841, 18.888], [2.378, 0.803, 22.634], [2.129, 5.519, 17.012], [7.627, 8.816, 20.863], [7.32, 9.428, 17.163], [9.319, 9.124, 18.906], [7.97, 6.587, 17.732], [0.777, 8.323, 18.558], [4.17, 3.116, 18.55], [9.392, 5.251, 17.132], [0.705, 2.909, 18.756], [4.118, 6.093, 20.671], [6.17, 5.51, 17.276], [9.383, 4.681, 21.155], [9.376, 6.056, 22.622], [2.395, 4.335, 19.045], [5.61, 7.213, 18.245], [9.385, 0.803, 22.632], [5.88, 0.804, 22.635], [5.877, 9.934, 21.162], [4.079, 8.442, 18.663], [4.126, 0.841, 20.678], [4.573, 2.045, 16.797], [0.632, 3.566, 20.873], [4.123, 7.344, 22.256], [2.38, 4.683, 21.159], [9.145, 10.409, 16.919], [0.631, 0.843, 20.674], [0.626, 8.817, 20.866], [5.883, 3.246, 22.682], [2.372, 8.496, 22.686], [9.37, 4.108, 19.098], [5.843, 9.638, 19.124], [2.628, 7.176, 18.219], [4.131, 2.096, 22.262], [10.804, 6.601, 17.662], [9.203, 8.684, 15.646], [7.649, 4.017, 17.126], [2.382, 3.246, 22.689], [5.877, 8.493, 22.684], [2.365, 4.02, 15.224], [9.328, 5.638, 15.27], [7.624, 7.346, 22.251], [2.521, 2.597, 9.974], [7.622, 6.092, 20.667], [5.806, 10.988, 17.404], [9.378, 9.934, 21.158], [0.632, 2.095, 22.262], [5.856, 4.354, 19.04], [4.135, 9.752, 17.158], [1.794, 7.148, 13.65], [7.634, 3.567, 20.868], [9.373, 8.496, 22.683], [6.404, 5.758, 15.354], [0.594, 4.04, 17.114], [2.375, 9.934, 21.159], [4.125, 8.817, 20.872], [6.766, 8.781, 14.117], [5.902, 5.709, 12.354], [2.376, 6.054, 22.633], [9.381, 3.246, 22.689], [9.674, 1.617, 18.269], [0.625, 7.348, 22.256], [2.234, 6.733, 15.516], [0.677, 2.984, 13.848], [4.183, 3.475, 15.518], [1.919, 3.064, 14.393], [0.617, 8.717, 14.201], [10.022, 10.74, 14.949], [2.417, 10.704, 17.431], [4.169, 4.691, 17.098], [10.743, 1.164, 13.313], [2.38, 1.903, 18.33], [2.034, 8.466, 12.103], [9.756, 4.653, 13.704], [7.924, 7.264, 14.723], [6.593, 4.529, 13.836], [0.691, 9.762, 17.214], [7.407, 10.536, 12.184], [10.15, 9.315, 14.884]]}, "run_times": ["melt and quench of 2 cells with the learned potential PET-MAD, 64 runs (161 atoms): 2,740 to 5,607 s each on 4 vCPUs (AMD EPYC, Intel Xeon).", "r²SCAN relaxation, 128 runs (161 atoms): 110 to 922 s each on 16 vCPUs (AMD EPYC, Intel Xeon).", "HSE06 single point, 4 runs (161 atoms): 529 to 701 s each on 16 vCPUs (AMD EPYC, Intel Xeon)."]}